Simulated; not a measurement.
{"formula": "Fr2RbCoF6", "space_group": "Immm", "property": "refractive index and optical absorption", "method": {"name": "r²SCAN+U by independent particles, moved to HSE06's gap, without excitons, local fields, phonons or spin–orbit coupling", "program": "dft", "known_error": "We have no test on magnets, and in our tests on 54 other crystals with direct gaps over 1.2 eV, it missed the refractive index measured below the gap by 3% on average."}, "notes": ["In a magnet one shift for all transitions is crude, and those within an ion's own shell, which colour many such crystals, are missing.", "The onsets share the error of HSE06's gap. In our tests on 44 magnetic insulators of 3d metals, HSE06 missed the measured gap, mostly an edge of absorption, by 0.7 eV on average, and was usually too wide.", "The remaining notes are on the crystal's structure and ground state.", "Nearly all the compounds of Fr from which the hull is built are copies of like elements' compounds, so a missing competing phase is likelier than usual.", "In our tests on five chlorides and bromides, the gap in r²SCAN with a U was up to 1.5 eV too narrow. We have tested no fluoride, whose gap may be several eV too narrow.", "r²SCAN+U can choose the wrong magnetic order, or give one to a crystal that really has none.", "With a U, an order of the d orbitals can distort a crystal far more than it really does."], "caution": "Some of these results are doubtful; see the notes after them.", "structure": {"cell": {"a": 6.514, "b": 6.555, "c": 9.312}, "sites": [["Fr", "4i", 0, 0, 0.2507], ["Rb", "2b", 0, 0.5, 0.5], ["Co", "2d", 0.5, 0, 0.5], ["F", "4j", 0.5, 0, 0.2901], ["F", "8n", 0.2049, 0.2902, 0]], "relaxed_in": "r²SCAN+U (U = 2.3 eV on Co)", "starting_structure": "a guess, made by putting other elements into another crystal's structure, with its cell estimated from like compounds, by learned potentials and a fit to DFT's volumes"}, "values": {"refractive_index_at_long_wavelengths": 1.57, "electronic_permittivity": 2.46, "refractive_index_at_589_nm": 1.58, "refractive_index_at_589_nm_by_polarisation": {"along a": 1.59, "along b": 1.59, "along c": 1.57}, "abbe_number": 51, "onset_of_direct_absorption_at_1_per_μm_eV": 4.24, "onset_above_band_gap_eV": 0.18, "onset_of_direct_absorption_at_10_per_μm_eV": 5.25, "direct_absorption_at_589_nm_per_μm": 0, "efficiency_of_an_ideal_solar_cell_0.5_μm_thick_by_direct_absorption_percent": 0.0}, "ground_state": {"method": "r²SCAN+U", "program": "dft", "energy_above_hull_meV_per_atom": 0, "magnetic_order": "antiferromagnetic", "kind_of_order_is_decided_in_this_method": false}, "notes_on_the_results": {"notes": ["Every transition is moved up by 1.58 eV, which makes the least direct gap 4.09 eV, as in HSE06. The band gap in HSE06 is 4.06 eV, and without phonons nothing is absorbed between the two.", "The transition across r²SCAN+U's least direct gap is forbidden or nearly so: its Kane energy 2|p|²/m is under 0.01 eV. No transition at that point up to 3.0 eV higher has a mean Kane energy of 1 eV.", "Some polarisation reaches 1 per μm at 4.22 eV, but from 4.30 to 4.96 eV none does, and only at 5.15 eV do they all. By axis, it is first reached at 4.97 eV along a, 5.15 eV along b and 4.22 eV along c. In between, the strongest absorption falls back to 0.00 per μm, at 4.74 eV.", "Up to 11 eV, the mean ε₂, smoothed by 0.1 eV, has peaks of 1.4 at 5.4 eV, 0.67 at 6.6 eV, 2.1 at 7.8 eV and 0.90 at 8.8 eV.", "A weaker band lies below the main absorption, and the onset at 1 per μm may be either's.", "The remaining notes are on the crystal's structure and ground state.", "The crystal's structure is within 0.1 Å of space group Fm-3m.", "The crystal's relaxation began in space group Fm-3m with 10 atoms in the primitive cell, and didn't keep that symmetry.", "The magnetic order is undecided, since the lowest states are too close to rank with confidence."]}, "run_times": {"this_property": ["HSE06 single point with band energies (20 atoms, 15 k-points, bands at 3 k-points, spin-polarised): 44 s on 32 vCPUs (Intel Xeon).", "r²SCAN+U single point with independent-particle optics, 2 runs (20 atoms, 108 k-points, spin-polarised): 57 s (1 k-point for the optics, 47 empty bands) and 25 min (87 empty bands, k·p interpolation between the k-points) on 16 vCPUs (Intel Xeon).", "Together these used 7.4 vCPU-hours."]}}